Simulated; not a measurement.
{"step": "Ru(acac)2(CO)2* → Ru(acac)2(CO)* + CO*", "covered_by": "C2H5*, 7 in the cell, or 4.3 a nm²", "abbreviations": {"acac": "acetylacetonate, C5H7O2"}, "face": "RuAl(100)", "about": "Part of a network of reactions for the thermal atomic layer deposition of RuAl on itself. The slab was cut from the crystal at rev-vdW-DF2's lattice (a = 2.993 Å), and is 8.8 Å thick, with its lowest 57% of atoms held and Al outermost. In rev-vdW-DF2 it had the lowest surface energy of 8 endings of 5 low-index faces that aren't polar, each in its smallest cell, at chemical potentials midway between those of the film's equilibria with its two neighbouring solids. In rev-vdW-DF2's tests of this slab with Cl, CO and an adatom, a finer k-mesh than the energies' moved an energy of adsorption by up to 0.02 eV (0.9%), a wider cell (where the site was the same) by 0.02 eV (0.9%), and more held layers by 0.02 eV (1.2%), where the percentages are of those energies' mean size.", "method": "Plane-wave PAW DFT in our DFT code. rev-vdW-DF2 made the structures and vibrations, from starts that learned potentials proposed, and r²SCAN+rVV10, optB88-vdW and RPBE are single points on those structures. optB88-vdW is close kin to rev-vdW-DF2, so their agreement shows little. RPBE has no dispersion, so it binds large fragments too weakly, to the slab and to each other. A star marks what is adsorbed. Energies are electronic, with no zero-point energy unless they say so. PET-MAD ran with D3 dispersion. The slab is Al72Ru54, with its lowest 72 atoms held, in a cell of 1.61 nm² by 32.5 Å, with a dipole correction. Its k-mesh is 2×2 shifted for structures and 3×3 for energies, which are extrapolated from a Gaussian smearing of 0.2 eV. Each energy had a search for lower electronic states. rev-vdW-DF2's also tested for a magnet, and the other methods have spin only where it found one. In a bond or a structure the slab's atoms are marked (s) and the layer's (l), and z is from the slab's highest atom under the layer alone. Atoms count as bonded within 1.22 times the sum of their covalent radii plus 0.1 Å, and hollows of different stacking aren't told apart. Wavenumbers are with the slab held still, so by the reduced mass the stretch of a bond to one of its atoms is too low, by up to about half where that atom is much the lighter. The layer is held still too, so the stretch of a heavy atom's bond to one of its light atoms can be several times too low. The layer's copies are spectators, and whatever the equation names is added to them. Every structure has that same count, which stay whole on the slab but are arranged anew, and its energy is taken against the layer alone, as its own search arranged it, which needn't be the lowest way. What is added can squeeze the spectators into the rest of a small cell, which can cost more than on a wide face at this coverage. Only a metal atom that is added, bare or in a complex, may bond to spectators, and not if one of its ligands is their like. Any other bond to one counts as another species, and so as another step. Whether such a layer would form, or last at a process's temperature, isn't tested here. Each reactant and product is at its lowest found, in a cell of its own with the whole layer. But Ru(acac)2(CO)2* was sought by landing the free molecule, so a lower form may lie behind a barrier. A path may pass through such a form, and the values still count from the given one.", "the_layer_alone_in_rev-vdW-DF2": {"copies_by_their_bonds": {"C to 1 Al": 7}}, "search": "The learned potential PET-MAD began 18 scans and 40 guesses with the bonds half made, tried tops in 96 further arrangements of the spectators, and refined the lowest. A further search put DFT's top on the clean face among the spectators. DFT tried only the lowest few paths, and a lower one may exist. Moves between sites, of the spectators too, are taken to be faster than the step.", "known_errors": ["Against 15 barriers of small molecules on Ru, Rh, Ir and NiAl, derived from measurements (three are those of functionals that match molecular beams, one of them RPBE), the mean absolute error was 0.41 eV (46% of the mean size) in rev-vdW-DF2, 0.50 (55%) in r²SCAN+rVV10, 0.35 (39%) in optB88-vdW and 0.16 (18%) in RPBE. On average rev-vdW-DF2 put the 7 from the gas 0.56 eV (77%) too low, the 5 splittings on the surface 0.29 eV (31%) too low and the 3 recombinations 0.28 eV (22%) too high. In rev-vdW-DF2, 29 differences between them of over 0.2 eV (0.87 on average) were 58% off, and 86% had the right sign. So rev-vdW-DF2 missed our pass mark (0.2 eV and 25%, with differences under 50% off and 85% right in sign). RPBE met it. Trends between faces are barely tested. No measured case had a halogen, a precursor or a large ligand, or was on Mo or a silicide.", "In all 26 whole reactions that were checked against tabulated enthalpies (of metal halides, carbonyls and RuO₄), all four methods put the way from the gaseous precursor to the film too far uphill, by a mean 1.6 to 1.9 eV a molecule (47% to 57% of the mean size). Their spread doesn't show this error, and how it's shared among the steps is unknown.", "That check is of clean faces. Among spectators only two values were checked, water's binding among O on Ru and CO's barrier to burning among O on Rh (with 0.44 of a layer, against the measured 0.5), and the mean absolute error was 0.18 eV (20% of the mean size) in rev-vdW-DF2, 0.33 (37%) in r²SCAN+rVV10, 0.18 (21%) in optB88-vdW and 0.27 (30%) in RPBE. These are too few for a pass.", "A lower arrangement may exist. A fragment that is no step's reactant has seldom had such a start.", "Of 161 random states and tops on covered faces, a search twice as long from another seed found one lower by over 0.1 eV for 29 (18%), by 1.12 eV at most, and only a higher one for 25. It found one for 1 of the 2 that had none.", "In 14 random cases with no spin in the narrower cells, VASP's r²SCAN+rVV10 gave the saddles' heights over their two ends within 0.008 eV of this program's on average (1.0% of their mean size), and 0.04 eV at worst."], "outcome": "The top is a saddle that was converged on DFT's forces, with a negative curvature along its mode. DFT relaxations from its two sides gave the structures before and after it. Those could stop at 0.05 eV/Å, so either may be a shelf and no true minimum.", "top_above_the_reactants_eV": {"covered": {"rev-vdW-DF2": 2.2, "r²SCAN+rVV10": 2.36, "optB88-vdW": 2.19, "RPBE": 2.31, "range": "0.17 eV, 8% of their mean size (0.17 eV without RPBE)"}, "clean": {"rev-vdW-DF2": 0.93, "r²SCAN+rVV10": 0.96, "optB88-vdW": 0.9, "RPBE": 1.18}}, "top_above_the_free_molecule_eV": {"covered": {"rev-vdW-DF2": 0.58, "r²SCAN+rVV10": 0.6, "optB88-vdW": 0.22, "RPBE": 5.14, "range": "4.92 eV, 301% of their mean size (0.38 eV without RPBE)", "signs": "agree"}, "clean": {"rev-vdW-DF2": -3.58, "r²SCAN+rVV10": -3.5, "optB88-vdW": -3.96, "RPBE": -1.02}}, "rise_of_the_top_from_the_clean_face_eV": {"rev-vdW-DF2": 4.16, "r²SCAN+rVV10": 4.09, "optB88-vdW": 4.18, "RPBE": 6.16, "range": "2.07 eV, 45% of their mean size (0.09 eV without RPBE)", "signs": "agree"}, "rates": {"about": "By transition-state theory, at kT/h over the highest in free energy of the top and the two sides, with no tunnelling, diffusion or count of equivalent paths. Where two fragments meet, a constant is per site, and is to be multiplied by both coverages. The adsorbate's atoms vibrate harmonically on a rigid slab, with imaginary modes and those under 50 cm⁻¹ raised to that, which understates the entropy of what is loosely bound. They leave out the layer's own vibrations and the entropy of its arrangements. The products apart have no energy here, so no rise to them is counted.", "°C": [200, 300, 400], "forward": {"rev-vdW-DF2_zero_point_change_to_the_top_eV": -0.07, "rev-vdW-DF2_prefactor_over_the_top_at_300_°C_per_s": "3.4e+12", "log10_rate_constant_per_s": {"rev-vdW-DF2": [-10.2, -6.2, -3.4], "r²SCAN+rVV10": [-11.9, -7.6, -4.6], "optB88-vdW": [-10.1, -6.1, -3.3], "RPBE": [-11.4, -7.2, -4.3], "range": [1.8, 1.5, 1.3], "range_without_RPBE": [1.8, 1.5, 1.3]}}, "from_the_gas": {"about": "Of an ideal gas that is trapped at every collision, and then either leaves or takes this step, on 15 sites a nm². It assumes a free way to where the path begins, which may be a ready hole in the layer, so the real chance may be orders of magnitude lower.", "collisions_per_site_and_s_at_10_Pa": [4300.0, 3900.0, 3600.0], "log10_chance_per_collision_if_the_way_in_is_free": {"rev-vdW-DF2": [-15.5, -14.5, -13.8], "r²SCAN+rVV10": [-15.7, -14.7, -13.9], "optB88-vdW": [-11.7, -11.4, -11.1], "RPBE": [-64.1, -54.6, -47.9], "range": [52.4, 43.2, 36.8], "range_without_RPBE": [4.0, 3.3, 2.8]}}}, "in_rev-vdW-DF2": {"apart": {"Ru(acac)2(CO)2*": "O to 1 Al (×4); C to 1 Al"}, "along_the_path": {"before": {"eV_against_the_top_on_the_structures_mesh": -1.58, "parting_Ru1–C32_Å": 1.84, "bonded": "O to 1 Al (×4)"}, "top": {"eV_against_the_top_on_the_structures_mesh": 0.0, "parting_Ru1–C32_Å": 2.53, "bonded": "O to 1 Al (×4); C to 1 Al"}, "after": {"eV_against_the_top_on_the_structures_mesh": -0.47, "parting_Ru1–C32_Å": 5.55, "bonded": "O to 1 Al (×4); C to 1 Al; H to 1 Al"}}, "at_the_top": {"bonds_to_the_slab_Å": {"O7–Al(s)": [1.86], "O15–Al(s)": [1.83], "O21–Al(s)": [1.8], "C22–Al(s)": [2.17], "O29–Al(s)": [1.85]}, "own_bonds_Å": {"Ru1–C6": 2.12, "C2–C6": 1.51, "Ru1–O7": 2.25, "C6–O7": 1.39, "C6–C8": 1.45, "C8–C10": 1.38, "C10–C11": 1.49, "C10–O15": 1.31, "Ru1–C20": 2.21, "C16–C20": 1.51, "C20–O21": 1.35, "Ru1–C22": 2.22, "C20–C22": 1.5, "Ru1–C24": 2.1, "C22–C24": 1.5, "C24–C25": 1.5, "C24–O29": 1.38, "Ru1–C30": 1.83, "C30–O31": 1.17, "Ru1–C32": 2.53, "C32–O33": 1.15}, "bader_charge_e": -3.26, "bader_charges_e": {"Ru1": 0.71, "C2": 0.04, "C6": 0.42, "O7": -1.26, "C8": -0.2, "C10": 0.69, "C11": 0.01, "O15": -1.32, "C16": 0.05, "C20": 0.54, "O21": -1.33, "C22": -0.54, "C24": 0.46, "C25": 0.04, "O29": -1.31, "C30": 0.84, "O31": -1.14, "C32": 1.02, "O33": -1.15}, "work_function_eV": {"the_layer_alone": 4.21, "with_it": 4.78}, "wavenumbers_cm-1": "172i 34 57 68 84 90 105 111 123 140 146 166 173 179 186 205 211 219 224 241 253 261 264 285 286 292 296 305 313 320 326 376 388 407 460 483 489 514 517 521 542 552 565 579 591 603 610 734 753 812 866 897 941 956 980 987 1000 1003 1005 1007 1014 1107 1138 1170 1232 1245 1273 1304 1332 1335 1357 1357 1359 1394 1408 1410 1414 1418 1425 1432 1436 1440 1534 1906 1974 2435 2893 2898 2957 2961 2975 3012 3012 3021 3035 3046 3054 3063 3069", "to_the_nearest_spectators_Å": ["H3–H(l) 1.94", "H18–H(l) 1.96", "H13–H(l) 2.16"], "structure_Å": "Ru1 0.00 0.00 3.03; C2 -0.06 -2.94 3.94; H3 0.05 -4.01 3.71; H4 0.59 -2.72 4.80; H5 -1.09 -2.74 4.24; C6 0.34 -2.08 2.77; O7 -0.64 -1.79 1.82; C8 1.63 -2.15 2.11; H9 1.57 -1.64 1.14; C10 2.94 -2.16 2.55; C11 3.42 -2.52 3.92; H12 4.23 -1.83 4.21; H13 3.83 -3.54 3.93; H14 2.62 -2.47 4.66; O15 3.87 -1.80 1.69; C16 -2.43 1.75 3.76; H17 -1.73 2.32 4.38; H18 -3.28 2.39 3.49; H19 -2.83 0.92 4.36; C20 -1.78 1.19 2.51; O21 -2.69 0.63 1.68; C22 -0.59 1.73 1.78; H23 -0.47 0.96 0.96; C24 0.76 1.85 2.41; C25 1.08 3.04 3.26; H26 2.02 2.92 3.81; H27 1.17 3.93 2.62; H28 0.27 3.23 3.98; O29 1.76 1.45 1.55; C30 -0.32 0.09 4.83; O31 -0.57 0.15 5.97; C32 2.26 0.22 4.16; O33 2.65 0.88 5.01; Al(s) -0.62 -1.67 -0.04; Al(s) 3.72 -1.62 -0.12; Al(s) -2.74 0.51 -0.11; Al(s) -0.63 2.68 -0.18; Al(s) 1.63 0.65 -0.11; H(l) 0.48 -4.95 2.07; H(l) -3.57 3.32 1.80; H(l) 4.20 -4.71 2.15"}}, "notes": ["Ru(acac)2(CO)2* is bound differently on the clean face (O to 1 Al (×4); C to 1 Al), so the two faces' values are of unlike states.", "The two faces' tops are bound in unlike ways, so their difference includes a change of path.", "In RPBE the reactant lies above the free molecule at this structure, so barriers and rates from that state mean little there."], "run_times": ["a search for a fragment's layers with the learned potential PET-MAD (252 atoms): 12,454 s on 16 vCPUs (Intel Xeon).", "anneals by molecular dynamics, and relaxations with a learned potential, and not DFT (175 atoms): 81 s on one shared H100.", "relaxations with a learned potential, and not DFT (175 atoms): 2 s on one shared H100.", "rev-vdW-DF2 relaxation of a slab in our DFT code, 4 runs (175 atoms): 168 to 831 s each on 16 vCPUs (AMD EPYC, Intel Xeon).", "rev-vdW-DF2 single point on a slab in our DFT code, with a search for lower electronic states, 3 runs (175 atoms): 61 to 842 s each on 16 vCPUs (AMD EPYC, Intel Xeon).", "a search for a fragment's poses with the learned potential PET-MAD (159 atoms): 1,944 s on 16 vCPUs (AMD EPYC).", "a search for a step's saddles with the learned potential PET-MAD, 3 runs (159 to 208 atoms): 2,365 to 7,811 s each on 16 vCPUs (AMD EPYC).", "a search for a fragment's poses among spectators with the learned potential PET-MAD (208 atoms): 2,173 s on 16 vCPUs (Intel Xeon).", "rev-vdW-DF2 search for a saddle and its ends in our DFT code, with the learned potential PET-MAD choosing the steps, 2 runs (208 atoms): 1,461 to 11,949 s each on 16 vCPUs (AMD EPYC, Intel Xeon).", "r²SCAN+rVV10 single point on a slab in our DFT code, with a search for lower electronic states (175 atoms): 386 s on 16 vCPUs (AMD EPYC).", "optB88-vdW single point on a slab in our DFT code, with a search for lower electronic states (175 atoms): 154 s on 16 vCPUs (AMD EPYC).", "RPBE single point on a slab in our DFT code, with a search for lower electronic states (175 atoms): 101 s on 16 vCPUs (AMD EPYC).", "rev-vdW-DF2 single point on a slab in our DFT code, with a search for lower electronic states (208 atoms): 489 s on 32 vCPUs (Intel Xeon).", "r²SCAN+rVV10 single point on a slab in our DFT code, with a search for lower electronic states (208 atoms): 225 s on 32 vCPUs (AMD EPYC).", "optB88-vdW single point on a slab in our DFT code, with a search for lower electronic states (208 atoms): 81 s on 32 vCPUs (AMD EPYC).", "RPBE single point on a slab in our DFT code, with a search for lower electronic states (208 atoms): 64 s on 32 vCPUs (AMD EPYC).", "rev-vdW-DF2 force constants of an adsorbate by finite differences in our DFT code, 6 runs (208 atoms): 1,321 to 2,389 s each on 16 vCPUs (AMD EPYC, Intel Xeon)."]}